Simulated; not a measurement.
{"title": "Later ligand exchange, on amorphous SiO₂ with 4.1 OH per nm²: first SiMe(OMe)₃ binds at O–H and loses OMe as MeOH; and in this step the grafted group loses OMe as MeOH to another O–H", "sort": "later ligand exchange", "process": "Steps of this sort occur in a precursor's half-cycle of atomic layer deposition. These molecules and this surface are one of many combinations that were calculated for comparison, and need not be a working process.", "equation": "O–H* + O–SiMe(OMe)₂* → (O)₂SiMe(OMe)* + MeOH", "notation": "A star marks what is bound to the surface. The atoms before a grafted atom count the surface's hydrogens that its ligands have taken, and it may be bonded to more. Me is methyl and OMe is methoxo.", "surface": "amorphous SiO₂ with 4.1 OH per nm², carrying the product of O–H* + SiMe(OMe)₃ → O–SiMe(OMe)₂* + MeOH. Its Si atom is bonded to one O of the face's own", "molecules": ["SiMe(OMe)₃, trimethoxy(methyl)silane", "MeOH, methanol"], "series": [{"series": "on amorphous SiO₂ with 4.1 OH per nm²: first SiMeL₃ binds at O–H and loses L as HL; and in this step the grafted group loses L as HL to another O–H", "what_changes": "the ligand L", "here": "OMe"}, {"series": "on amorphous SiO₂ with 4.1 OH per nm²: first a precursor of Si binds at O–H and loses OMe as MeOH; and in this step the grafted group loses OMe as MeOH to another O–H", "what_changes": "the rest of the precursor", "here": "SiMe(OMe)₃"}, {"series": "on amorphous SiO₂ with 4.1 OH per nm²: SiMe(OMe)₃ loses one OMe after another, the first as it arrives from the gas", "what_changes": "the number of ligands already lost", "here": 1}], "method": {"slab": "The slab was cut from a glass that the learned potential PET-MAD-S 1.6 quenched from the melt, and that r²SCAN+rVV10 relaxed to zero stress. Its lower part is held, and the cut bonds there are capped with H or OH. That potential chose which silanols to condense, and annealed the top, and r²SCAN+rVV10 then chose among several forms. This is one patch of 1.5 nm² of one glass, whose sites differ from each other and from other patches'. It has strained small rings, and hollows about 5 Å deep. The first exchange was kept to silanols with another Si's within 3.2 Å, so that a second is in reach. For this record DFT relaxed all but the 34 held atoms of the slab's 115 (Si₃₀C₃H₂₀O₆₂), in a periodic cell of 12.05 by 12.04 Å at 91° (1.45 nm²) that is 27.5 Å high. Any DFT that went into making the slab beforehand, as for its lattice constants, was done in our DFT code, another plane-wave PAW code.", "dft": "Plane-wave PAW DFT in VASP 6.6.1, with a cutoff of 500 eV, the Γ point alone, Gaussian smearing of 0.01 eV and a dipole correction. Each gas is one molecule in a box, at the same cutoff. The PAW datasets are VASP's C_GW_new, H_GW, O_GW_new and Si, whose projectors are applied in real space on slabs. Structures were converged on r²SCAN+rVV10's own forces, to 0.03 eV/Å unless a doubt says otherwise, by our optimiser, in which a learned potential only chooses the next point. Each energy is then a single point from a fresh start, with its total moment held at a whole number. Where a closed shell on a slab had orbitals that polarise easily, or a narrow gap, a start with opposed moments was tried too, and a triplet if that won, if the gap was narrow or, in r²SCAN+rVV10, if one atom had filled and empty levels close together. A molecule with a small gap was tried at other total moments. Other methods began from r²SCAN+rVV10's moments, and on a slab kept an open shell's total. The lowest state is given, and that search can miss a lower one. The values in HSE06-D3(BJ), rev-vdW-DF2 and RPBE are such single points on r²SCAN+rVV10's structures, and not those methods' own minima or saddles. RPBE has no dispersion term, so can put a state that dispersion binds, as it does a large adsorbed molecule, far too high. The values on a finer k-mesh are single points on the same structures. Short launches in RPBE start each run, seed its spins, and print the charges of r²SCAN+rVV10's orbitals, which they then hold still. Their energies and forces, of which VASP can warn, aren't used.", "search": "Paths were searched with the potential PET-MAD (PET-MAD-S 1.6, learned from r²SCAN without spin), with D3(BJ) added. From 10 choices of reacting atoms it relaxed 210 poses with the bonds half made, tried to climb from 32 of them to saddles, and drove the bonds from 20 other starts, and found 46 paths, repeats included. The choices were of these sorts: at an OH bonded to one Si, with that group's own hydrogen; at an OH bonded to one Si, whose proton is passed on by an OH bonded to one Si. A second learned potential made 180 further searches for saddles. 6 of the lowest paths were then tried in DFT. The record gives one that runs downhill from the gas if there is one, and otherwise the lowest, preferring those without side reactions. Each saddle has a negative curvature in DFT, and was followed down on both sides. A lower path, or another reaction altogether, may exist.", "clusters": "A value “on a cluster” is the slab's in HSE06-D3(BJ), plus the named method's less HSE06-D3(BJ)'s on C2H16O5Si3, which is cut from each structure around the reacting atoms, with H on its 8 cut bonds. A gas is its own cluster. Those runs are PySCF's, all-electron and scalar-relativistic (X2C), with density fitting and no counterpoise correction. The functionals are in x2c-TZVPPall with added diffuse functions, and the VV10 and rVV10 terms are evaluated on densities that were converged without them. CCSD(T) is on restricted Hartree–Fock orbitals in x2c-TZVPPall, with a frozen core, and without the empty natural orbitals that MP2 and HSE06 hardly fill. MP2 adds those orbitals and the step to x2c-QZVPPall with diffuse functions, without extrapolating. Whatever the cluster leaves out, such as most of a molecule's binding by dispersion, stays the hybrid's. As a test of the cut, the change from r²SCAN+rVV10 to HSE06-D3(BJ) in the barrier differs by 0.02 eV between cluster and slab, or 1% of that value. In six other cases, ωB97M-V's values on a cluster lay a mean 0.07 eV (6%) from its values on the whole slab in our DFT code, mostly binding more, and 0.19 eV (25%) for one adsorption.", "zero_point_terms": "They are harmonic, from the vibrations of 18 atoms at and around the reacting bonds, with all the others held. Each is for r²SCAN+rVV10's own states, and needn't suit a method whose value is between others. DFT's are from central differences of 0.03 Å, which soften the turning of an X–H, so that a free H₂'s or HF's reads up to about 200i cm⁻¹. "}, "known_errors": ["This sort of step missed our check against measurements. Against 4 measured apparent activation energies, of silanes with silica's OH and of water with Al–CH₃, with zero-point terms added, r²SCAN+rVV10 was off by 0.27 eV on average (31% of their mean size), and too low in 2. On the same structures the error was 0.26 eV (30%) in HSE06-D3(BJ), 0.28 eV (33%) in rev-vdW-DF2, 0.48 eV (56%) in RPBE. Of 5 differences over 0.3 eV between those cases, r²SCAN+rVV10 had the right sign in 3, and was off by 0.45 eV (55%) on average. One reference was measured in supercritical CO₂, and one is our slope through two measured rates. No barrier of a metal precursor, or on a nitride, was checked. As a rough test of energies, one molecule's ligand exchanges in r²SCAN+rVV10 released this share of a whole cycle's measured heat, which includes the film's condensation: 72% for Al₂O₃. These checks, and any counts of repeated searches, are from calculations in our DFT code, another code. On our DFT code's structures for 81 cases, VASP's barriers and energies differed from that code's by a mean 0.016 eV in r²SCAN+rVV10 (1.4% of their mean size), by 0.009 eV or less in HSE06-D3(BJ) and RPBE (under 1%), and by 0.031 eV in rev-vdW-DF2 (3%). In the 38 quickest of 64 cases that were repeated whole, r²SCAN+rVV10's values differed by a median 0.013 eV (1%). But three of those searches ended with another path or site, and had values up to fourfold, or 1.5 eV, apart.", "In 97 random steps of this kind, searched with one potential, a second search with twice the tries found a path more than 0.1 eV lower, or one with no barrier, in 16, where barriers averaged 0.9 eV. Three slower ones hadn't ended, and neither search can find a mechanism that wasn't among its routes.", "In our DFT code, a finer k-mesh moved barriers and reaction energies by under 0.01 eV on average (under 1%), and by 0.17 eV at most.", "Energies are electronic ones, extrapolated to no smearing, with no zero-point, thermal or entropy terms and no spin–orbit coupling. They hold for this slab and coverage, and the slab's size wasn't varied for this case."], "reacting_bonds": {"site_and_mechanism": "at an OH bonded to one Si, whose proton is passed on by an OH bonded to one Si", "bonds_to_form": ["H99–O107", "Si101–O96", "H97–O98"], "bonds_to_break": ["O98–H99", "Si101–O107", "O96–H97"]}, "outcome": "One saddle was found on the path.", "values": [{"quantity": "barrier", "definition": "The energy of the saddle less that of the surface before the step. The path itself starts 0.15 eV above the latter, and no barrier between those two was calculated.", "eV": {"r²SCAN+rVV10": 1.19, "CCSD(T) on a cluster": 1.42, "HSE06-D3(BJ)": 1.33, "rev-vdW-DF2": 1.12, "RPBE": 1.51, "ωB97M-V on a cluster": 1.39, "r²SCAN+rVV10 on a finer k-mesh": 1.19}, "agreement": "The slab's 3 methods with dispersion span 0.21 eV, or 18% of r²SCAN+rVV10's value.", "zero_point_term_to_add_eV": {"r²SCAN+rVV10": -0.13}}, {"quantity": "reverse barrier", "definition": "The energy of the saddle less that of the path's end.", "eV": {"r²SCAN+rVV10": 0.86, "CCSD(T) on a cluster": 1.08, "HSE06-D3(BJ)": 0.98, "rev-vdW-DF2": 0.79, "RPBE": 1.32, "ωB97M-V on a cluster": 1.03, "r²SCAN+rVV10 on a finer k-mesh": 0.86}, "agreement": "The slab's 3 methods with dispersion span 0.19 eV, or 22% of r²SCAN+rVV10's value.", "zero_point_term_to_add_eV": {"r²SCAN+rVV10": -0.13}}, {"quantity": "reaction energy", "definition": "The energy of the products apart less that of the surface before the step. It's negative where the step releases energy. The surface after was relaxed from this path's end, and may not be in its lowest form.", "eV": {"r²SCAN+rVV10": 0.68, "CCSD(T) on a cluster": 0.67, "HSE06-D3(BJ)": 0.69, "rev-vdW-DF2": 0.66, "RPBE": 0.29, "ωB97M-V on a cluster": 0.69, "r²SCAN+rVV10 on a finer k-mesh": 0.68}, "agreement": "The slab's 3 methods with dispersion agree on the sign, and span 0.03 eV, or 4% of r²SCAN+rVV10's value. RPBE, without dispersion, has the same sign as r²SCAN+rVV10.", "zero_point_term_to_add_eV": {"r²SCAN+rVV10": -0.05}}, {"quantity": "reaction energy before anything leaves", "definition": "The energy of the path's end less that of the surface before the step.", "eV": {"r²SCAN+rVV10": 0.32, "CCSD(T) on a cluster": 0.34, "HSE06-D3(BJ)": 0.35, "rev-vdW-DF2": 0.33, "RPBE": 0.19, "ωB97M-V on a cluster": 0.36, "r²SCAN+rVV10 on a finer k-mesh": 0.32}, "agreement": "The slab's 3 methods with dispersion agree on the sign, and span 0.03 eV, or 9% of r²SCAN+rVV10's value. RPBE, without dispersion, has the same sign as r²SCAN+rVV10.", "zero_point_term_to_add_eV": {"r²SCAN+rVV10": 0.0}}, {"quantity": "desorption energy of what leaves", "definition": "The energy of the products apart less that of the path's end. It includes the surface's relaxation afterwards, and no barrier to it was searched for.", "eV": {"r²SCAN+rVV10": 0.36, "CCSD(T) on a cluster": 0.32, "HSE06-D3(BJ)": 0.34, "rev-vdW-DF2": 0.33, "RPBE": 0.1, "ωB97M-V on a cluster": 0.32, "r²SCAN+rVV10 on a finer k-mesh": 0.36}, "agreement": "The slab's 3 methods with dispersion agree on the sign, and span 0.03 eV, or 8% of r²SCAN+rVV10's value. RPBE, without dispersion, has the same sign as r²SCAN+rVV10.", "zero_point_term_to_add_eV": {"r²SCAN+rVV10": -0.05}}], "rate_constants": {"about": "log₁₀ of rates in s⁻¹ over one saddle at one site, by harmonic transition-state theory. Each takes its method's energies, and r²SCAN+rVV10's quantum vibrations of the atoms that the zero-point terms cover, with those under 50 cm⁻¹ raised to that. The spread is that of the methods with dispersion. It isn't the whole error, since tunnelling, other paths, anharmonic motion and the other atoms' entropy are left out. None is given where a barrier is too low for the theory, or from a molecule that the method binds by under 3kT. They haven't been checked against measurements, and aren't rates of growth or etching.", "tables": [{"of": "From the surface before the step over the saddle.", "rates": [{"celsius": 100, "log10_per_second": {"r²SCAN+rVV10": -2.5, "CCSD(T) on a cluster": -5.7, "HSE06-D3(BJ)": -4.4, "rev-vdW-DF2": -1.6, "RPBE": -6.9, "ωB97M-V on a cluster": -5.3}, "spread_in_decades": 4.1}, {"celsius": 200, "log10_per_second": {"r²SCAN+rVV10": 0.4, "CCSD(T) on a cluster": -2.1, "HSE06-D3(BJ)": -1.1, "rev-vdW-DF2": 1.2, "RPBE": -3.0, "ωB97M-V on a cluster": -1.8}, "spread_in_decades": 3.3}, {"celsius": 300, "log10_per_second": {"r²SCAN+rVV10": 2.3, "CCSD(T) on a cluster": 0.3, "HSE06-D3(BJ)": 1.1, "rev-vdW-DF2": 2.9, "RPBE": -0.5, "ωB97M-V on a cluster": 0.5}, "spread_in_decades": 2.6}, {"celsius": 400, "log10_per_second": {"r²SCAN+rVV10": 3.7, "CCSD(T) on a cluster": 1.9, "HSE06-D3(BJ)": 2.6, "rev-vdW-DF2": 4.2, "RPBE": 1.2, "ωB97M-V on a cluster": 2.1}, "spread_in_decades": 2.3}]}, {"of": "Backwards from the path's end over the saddle. The molecule can desorb instead, so this doesn't rank gases by how readily they react.", "rates": [{"celsius": 100, "log10_per_second": {"r²SCAN+rVV10": 1.1, "CCSD(T) on a cluster": -1.8, "HSE06-D3(BJ)": -0.5, "rev-vdW-DF2": 2.0, "RPBE": null, "ωB97M-V on a cluster": -1.2}, "spread_in_decades": 3.8}, {"celsius": 200, "log10_per_second": {"r²SCAN+rVV10": 3.0, "CCSD(T) on a cluster": 0.8, "HSE06-D3(BJ)": 1.8, "rev-vdW-DF2": 3.8, "RPBE": null, "ωB97M-V on a cluster": 1.2}, "spread_in_decades": 3.0}, {"celsius": 300, "log10_per_second": {"r²SCAN+rVV10": 4.3, "CCSD(T) on a cluster": 2.4, "HSE06-D3(BJ)": 3.3, "rev-vdW-DF2": 5.0, "RPBE": null, "ωB97M-V on a cluster": 2.8}, "spread_in_decades": 2.6}, {"celsius": 400, "log10_per_second": {"r²SCAN+rVV10": 5.2, "CCSD(T) on a cluster": 3.6, "HSE06-D3(BJ)": 4.3, "rev-vdW-DF2": 5.8, "RPBE": null, "ωB97M-V on a cluster": 4.0}, "spread_in_decades": 2.2}]}]}, "notes": ["A separate search over sites and conformers found no product of this equation alone that lies more than 0.05 eV below this path's.", "HSE06-D3(BJ)'s exact exchange is on VASP's coarser grid (PRECFOCK = Fast). "], "states": {"about": "All of these are r²SCAN+rVV10's, unless a key names another method. An atom's number is its place in the cell, and a bonded neighbour is any atom within about 1.3 times the sum of the covalent radii, which at a saddle can be a mere contact. Energies count from the surface before the step, with any arriving gas far away. An imaginary wavenumber is from DFT's curvature along a direction that the optimiser's model gave, so its size is roughly a lower limit. Stiff vibrations are the harmonic ones above 1300 cm⁻¹, of the atoms around the reacting bonds alone. A slab's gap and edges are those of the whole thin slab at its k-points, surface states and underside included, so they aren't the material's own. Where a molecule has no bound empty level, its LUMO is a state of its box. The dipole is the whole cell's, and is positive where its positive end is on top. Bader's charges are from VASP's smooth valence density, in basins that critic2 found, and in tests lay up to 0.23 e from those of our DFT code (about 6% of Si's, and 10% of H's). ", "in_order": [{"state": "the surface before the step", "is": "a minimum", "energy_eV": 0.0, "lengths_Å": {"H99–O107": 3.01, "Si101–O96": 3.72, "H97–O98": 2.71, "O98–H99": 0.98, "Si101–O107": 1.63, "O96–H97": 0.98}, "bonded_neighbours_Å": {"O96": "H97 0.98, Si72 1.62", "H97": "O96 0.98", "O98": "H99 0.98, Si74 1.60", "H99": "O98 0.98", "Si101": "O100 1.62, O107 1.63, O112 1.64, C102 1.84", "O107": "C106 1.44, Si101 1.63"}, "bader_charges_e": {"O96": -1.5, "H97": 0.7, "O98": -1.51, "H99": 0.71, "Si101": 3.12, "O107": -1.4}, "gap_eV": {"r²SCAN+rVV10": 6.24, "HSE06-D3(BJ)": 7.37}, "band_edges_from_the_vacuum_eV": {"r²SCAN+rVV10": {"highest_filled": -7.55, "lowest_empty": -1.31}, "HSE06-D3(BJ)": {"highest_filled": -8.46, "lowest_empty": -1.1}}, "dipole_e_Å": -0.01}, {"state": "the path's start", "is": "a minimum", "energy_eV": 0.15, "lengths_Å": {"H99–O107": 1.82, "Si101–O96": 3.6, "H97–O98": 1.89, "O98–H99": 0.98, "Si101–O107": 1.64, "O96–H97": 0.97}}, {"state": "the saddle", "is": "a saddle", "energy_eV": 1.19, "lengths_Å": {"H99–O107": 1.2, "Si101–O96": 1.93, "H97–O98": 1.28, "O98–H99": 1.17, "Si101–O107": 1.79, "O96–H97": 1.15}, "angles_deg": {"O98–H99–O107": 160, "Si101–O107–H99": 120, "O107–Si101–O96": 81, "H97–O96–Si101": 112, "H99–O98–H97": 80, "O96–H97–O98": 162}, "imaginary_wavenumber_per_cm": 712, "bonded_neighbours_Å": {"O96": "H97 1.15, Si72 1.67, Si101 1.93", "H97": "O96 1.15", "O98": "H99 1.17, Si74 1.61", "H99": "O98 1.17, O107 1.20", "Si101": "O100 1.69, O112 1.69, O107 1.79, O96 1.93, C102 1.86", "O107": "H99 1.20, C106 1.43, Si101 1.79"}, "bader_charges_e": {"O96": -1.54, "H97": 0.66, "O98": -1.46, "H99": 0.67, "Si101": 3.12, "O107": -1.34}, "gap_eV": {"r²SCAN+rVV10": 5.76, "HSE06-D3(BJ)": 6.76}, "dipole_e_Å": -0.12}, {"state": "the path's end", "is": "a minimum", "energy_eV": 0.32, "lengths_Å": {"H99–O107": 0.97, "Si101–O96": 1.67, "H97–O98": 0.98, "O98–H99": 1.89, "Si101–O107": 4.01, "O96–H97": 1.72}, "bonded_neighbours_Å": {"O96": "Si72 1.64, Si101 1.67", "H97": "O98 0.98", "O98": "H97 0.98, Si74 1.61", "H99": "O107 0.97", "Si101": "O112 1.63, O100 1.63, O96 1.67, C102 1.83", "O107": "H99 0.97, C106 1.42"}, "bader_charges_e": {"O96": -1.62, "H97": 0.7, "O98": -1.5, "H99": 0.66, "Si101": 3.11, "O107": -1.22}, "gap_eV": {"r²SCAN+rVV10": 4.8, "HSE06-D3(BJ)": 5.95}, "dipole_e_Å": -0.26}, {"state": "the surface after the step", "is": "a minimum", "lengths_Å": {"Si101–O96": 1.67, "H97–O98": 0.97, "O96–H97": 1.79}, "stiff_vibrations_per_cm": [1439, 1441, 3026, 3108, 3114, 3597], "bonded_neighbours_Å": {"O96": "Si72 1.64, Si101 1.67", "H97": "O98 0.97", "O98": "H97 0.97, Si74 1.61", "Si101": "O112 1.63, O100 1.63, O96 1.67, C102 1.84"}, "bader_charges_e": {"O96": -1.62, "H97": 0.69, "O98": -1.49, "Si101": 3.11}, "gap_eV": {"r²SCAN+rVV10": 6.33, "HSE06-D3(BJ)": 7.39}, "band_edges_from_the_vacuum_eV": {"r²SCAN+rVV10": {"highest_filled": -7.78, "lowest_empty": -1.45}, "HSE06-D3(BJ)": {"highest_filled": -8.63, "lowest_empty": -1.25}}, "dipole_e_Å": -0.15}, {"state": "the leaving gas", "is": "a molecule of CH₄O", "lengths_Å": {"H99–O107": 0.96}, "stiff_vibrations_per_cm": [1369, 1466, 1488, 1502, 2984, 3039, 3114, 3806], "bonded_neighbours_Å": {"H99": "O107 0.96", "O107": "H99 0.96, C106 1.42"}, "bader_charges_e": {"H99": 0.61, "O107": -1.17}, "homo_lumo_gap_eV": {"r²SCAN+rVV10": 6.38, "HSE06-D3(BJ)": 7.06}}]}, "structures": {"about": "Positions in Å of the reacting groups and the atoms that hold them, with the vacuum along +z. The slab is periodic in its plane, so two bonded atoms may be printed a cell apart. The minima and saddles are r²SCAN+rVV10's.", "the path's start": "Si72 8.19 6.50 14.74; Si74 7.49 1.82 14.87; O96 8.22 5.21 15.68; H97 7.50 4.56 15.71; O98 7.51 2.74 16.20; H99 8.39 3.04 16.49; O100 11.25 5.21 15.72; Si101 11.43 4.20 16.96; C102 11.99 5.12 18.45; C106 9.99 2.39 18.28; O107 10.03 3.36 17.22; H108 10.53 2.74 19.16; H109 10.41 1.44 17.94; H110 8.94 2.24 18.55; O112 12.49 3.01 16.54", "the saddle": "Si72 8.33 6.32 14.73; Si74 7.32 1.95 14.78; O96 8.70 4.93 15.57; H97 7.88 4.13 15.63; O98 7.24 3.06 15.94; H99 8.03 3.09 16.81; O100 11.16 5.33 15.63; Si101 10.17 4.57 16.77; C102 10.14 5.86 18.11; C106 9.25 2.58 18.57; O107 8.97 3.44 17.47; H108 9.93 3.08 19.27; H109 9.71 1.65 18.23; H110 8.31 2.37 19.08; O112 11.28 3.31 16.96", "the path's end": "Si72 8.30 6.43 14.71; Si74 7.36 1.88 14.83; O96 8.59 5.08 15.59; H97 7.51 3.77 15.91; O98 7.18 2.87 16.09; H99 6.57 3.31 17.83; O100 11.16 5.41 15.87; Si101 9.85 4.83 16.66; C102 9.48 5.71 18.23; C106 5.98 2.82 19.62; O107 6.58 3.73 18.71; H108 5.97 3.30 20.60; H109 6.54 1.88 19.70; H110 4.95 2.58 19.34; O112 10.11 3.24 16.86"}, "run_times": ["search for the lowest product with the learned potential PET-MAD and D3(BJ), 2 runs (115 to 121 atoms): 562 to 1,031 s each on 16 vCPUs (AMD EPYC, Intel Xeon).", "first guesses at the step's saddles with the learned potential PET-MAD and D3(BJ), 2 runs (115 to 121 atoms): 683 to 792 s each on 16 vCPUs (AMD EPYC).", "relaxations with a learned potential, and not DFT, 2 runs (109 to 115 atoms): 23 to 67 s each on one shared H100.", "checks of the proposed structures with the learned potential PET-MAD and D3(BJ), 3 runs (115 to 121 atoms): 60 to 136 s each on 8 vCPUs (AMD EPYC, Intel Xeon).", "search for the step's paths with the learned potential PET-MAD and D3(BJ) (115 atoms): 7,905 s on 16 vCPUs (AMD EPYC).", "searches for saddles and their ends with a learned potential, and not DFT, 3 runs (115 atoms): 22 to 341 s each on one shared H100.", "single points of a molecule or a capped cluster in HSE06-D3(BJ), ωB97M-V, r²SCAN+rVV10, in a triple-zeta basis, in PySCF, 5 runs (6 to 26 atoms): 23 to 236 s each on 8 vCPUs (AMD EPYC, Intel Xeon).", "CCSD(T) of a molecule or a capped cluster in a triple-zeta basis, with MP2 in a quadruple-zeta one, in PySCF, 4 runs (20 to 26 atoms): 495 to 2,288 s each on 16 vCPUs (AMD EPYC, Intel Xeon).", "CCSD(T) of a molecule or a capped cluster in a triple-zeta basis, with MP2 in a quadruple-zeta one, in PySCF (6 atoms): 12 s on 8 vCPUs (Intel Xeon)."]}